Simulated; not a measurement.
{"formula": "MnRuIr3", "space_group": "C2/m", "property": "magnetic ground state among collinear orders", "method": {"name": "r²SCAN", "program": "dft", "known_error": "On metals of V to Ni other than oxides and halides in our tests, it told rightly whether a magnet has a net moment or is an antiferromagnet in 82 of 96, made strong magnets' net moments 14% too large on average, and gave moments to 13 of 22 that have no magnetic order. Its competing phases and elements may have used any of our builds. Put on one zero, their energies agreed within 0.13 meV per atom in nine of ten, but about one magnetic run in fifty ended in another state."}, "notes": ["The moments are spins alone, and a site's is that within a sphere whose radius is about 0.4 of its atom's shortest bond.", "A label such as Ir1 counts that element's sites, in the structure's order.", "The values with spin–orbit coupling rest on a further run, with no atom moved and the spins started along c. All the others leave it out.", "Plain r²SCAN's moments in the antiferromagnetic metals that we tested were about right where the measured ones are large, but 1 to 2 μB too high where those are about 2 μB or less. Plain r²SCAN also gives moments, small or large, to many metals that have no magnetic order."], "caution": "Some of these results are doubtful; see the notes after them.", "values": {"magnetic_order": "antiferromagnetic", "kind_of_order_is_decided_in_this_method": true, "net_moment_μB_per_formula_unit": 0.0, "site_moments_μB": {"Mn": [3.5, -3.5], "Ru": [0.43, -0.43], "Ir1": [0.08, -0.08]}, "with_spin_orbit": {"sizes_of_spin_moments_μB": {"Mn": 3.49, "Ru": 0.43}}, "without_it_on_the_same_k_points": {"sizes_of_spin_moments_μB": {"Mn": 3.5, "Ru": 0.45}}, "list_of_orders": [{"order": "the ground state's order (spins opposed in all of the Mn–Mn pairs at 2.78 Å, all at 4.62 Å and none at 5.97 Å)", "energy_meV_per_magnetic_atom": -129}, {"order": "spins opposed in all of the Mn–Mn pairs at 2.78 Å, all at 4.62 Å and all at 5.97 Å", "energy_meV_per_magnetic_atom": -127}, {"order": "spins opposed in half of the Mn–Mn pairs at 2.78 Å, half at 4.62 Å and none at 5.97 Å", "energy_meV_per_magnetic_atom": -64}, {"order": "spins opposed in all of the Mn–Mn pairs at 2.78 Å, none at 4.62 Å and none at 5.97 Å", "energy_meV_per_magnetic_atom": -64}, {"order": "parallel spins", "energy_meV_per_magnetic_atom": 0}]}, "structure": {"cell": {"a": 13.689, "b": 3.837, "c": 5.385, "beta": 100.59}, "sites": [["Mn", "4i", 0.1999, 0, 0.3493], ["Ru", "4i", 0.401, 0, 0.958], ["Ir", "4i", -0.0003, 0, 0.2454], ["Ir", "4i", 0.2, 0, 0.8501], ["Ir", "4i", 0.3983, 0, 0.4529]], "relaxed_in": "r²SCAN", "starting_structure": "a calculated one from the Alexandria database"}, "ground_state": {"method": "r²SCAN", "program": "dft", "energy_above_hull_meV_per_atom": 52}, "notes_on_the_results": {"notes": ["By their coarse meshes of k-points, the list's energies can be several meV off.", "Spins are opposed in all of the Mn–Mn pairs at 2.72 Å and in none at 3.84 Å. The spins form alternating (101) layers, 2.3 Å apart.", "This is the lowest state found from 13 collinear starts. The list's distances and energies, per Mn, are from rougher runs with fewer k-points, on the structure relaxed from parallel spins. With the two compared states relaxed and with the full k-points, this state lies 141 meV per Mn below parallel spins. The list leaves out further states, from −62 up."]}}